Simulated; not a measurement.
{"formula": "AuAlSe2", "space_group": "Ibam", "property": "point defect", "of": {"defect": "interstitial H"}, "method": {"name": "DD-RSH-CAM supercell at one k-point, with the atoms held where r²SCAN+rVV10 left them after a search in PBEsol, and corrected for its size", "program": "VASP 6.6.1, with our DFT code for the band gap and the permittivities, and pydefect 0.10.1 for the correction", "known_error": "Hydrogen's levels were 0.13 eV from measured ones on average in eight semiconductors."}, "notes": ["Charges from +1 to −1 were calculated, in a supercell of 48 atoms whose images lie 11.3 Å apart. There, at one mean-value k-point, away from Γ, VASP relaxed eleven defect structures with PBEsol, and then, with r²SCAN+rVV10, the best at each charge that the defect held. A relaxation stops, often at its first step in the second functional, once it is predicted to gain under 4 meV more in the first or 8 meV in the second, and that gain is counted. One that runs out of steps may have up to 50 meV left. The size correction (after Kumagai and Oba) uses a static permittivity of 5.9 to 9.5 by axis.", "Only its likeliest places were calculated, so a lower one may have been missed. Only the nearest neighbours are listed, so longer bonds may be left out.", "The remaining notes are on the crystal's structure and ground state.", "The gap in r²SCAN+rVV10 is typically 20 to 30% too narrow, by our tests.", "With spin–orbit coupling a gap in r²SCAN+rVV10 is usually too narrow, so it needn't be nearer the real one than the gap without."], "caution": "The crystal's structure or ground state is in some doubt; see the notes after the results.", "structure": {"cell": {"a": 6.598, "b": 9.407, "c": 6.189}, "sites": [["Au", "4c", 0, 0, 0], ["Al", "4b", 0.5, 0, 0.25], ["Se", "8j", 0.1911, 0.3551, 0]], "relaxed_in": "r²SCAN+rVV10", "starting_structure": "a guess, made by putting other elements into another crystal's structure, and relaxing or resizing it with learned potentials"}, "values": {"host_band_gap_eV": 2.47, "stable_charges": [1, -1], "further_charges_may_be_stable": true, "transition_levels": [{"charges": "+1/-1", "above_valence_band_eV": 1.01, "below_conduction_band_eV": 1.47}]}, "ground_state": {"method": "r²SCAN+rVV10", "program": "our DFT code", "energy_above_hull_meV_per_atom": 1, "magnetic_order": "none"}, "notes_on_the_results": {"notes": ["VASP then ran DD-RSH-CAM on four of the defect's structures and on the perfect cell, with the atoms held. Those are the states that were stable in r²SCAN or might become so, and the hybrid hasn't tested any other charge. The valence-band top is the perfect cell's highest level, moved by r²SCAN's step from its k-point to the true top, and the gap of 2.5 eV is DD-RSH-CAM's by our DFT code. These values leave out spin–orbit coupling, which narrows the ground state's gap by 0.13 eV. DD-RSH-CAM's share of exact exchange falls from 100% at short range to 15% at long range, which is the inverse of the crystal's electronic permittivity, and is half way between at 0.4 Å. Where a band edge is made of d levels whose shell isn't full, DD-RSH-CAM's gap can be far too wide: by 1 to 3 eV in the monoxides from MnO to NiO (Liu et al., 2020, J. Phys.: Condens. Matter 32, 015502). In our tests it is 0.7 eV too wide in TiO₂, whose shell is empty, and in LiCoO₂, whose cobalt has no moment, it is 6.5 eV where HSE06 gives 4.2.", "As the Fermi level rises through the gap, the defect's charge goes from +1 to −1. (+1/−1) lies 1.01 eV above the valence-band top and 1.47 eV below the conduction-band bottom. It takes more than one electron at once, but there the charge 0 lies 0.02 eV higher, so near that a negative U isn't shown.", "Counting from the valence-band top, the study from r²SCAN+rVV10's energies, in HSE06's gap of 2.0 eV, has (+1/−1) at 0.91 eV. That puts (+1/−1) 1.12 eV below HSE06's conduction-band bottom.", "At a charge of +1, it has 2 Au at 1.75 Å. At a charge of −1, it has 2 Al at 1.78 Å.", "The remaining notes are on the crystal's structure and ground state.", "Only estimates put some other structures of this formula higher, so one may still be lower. They rest partly on a stored DFT result in our DFT code's r²SCAN+D4, shifted by a fit to the scale of our DFT code's r²SCAN+rVV10, and partly on a structure that a learned potential relaxed, and DFT didn't."]}, "run_times": {"this_property": ["Our DFT code, r²SCAN DFPT permittivity and Born charges with their ground state (8 atoms, 72 k-points, further k-points of its own for the field's response): 27 s on 16 vCPUs (AMD EPYC).", "Our DFT code, RPA@r²SCAN dielectric matrix at one q-point with its ground state (8 atoms, 4 k-points, 801 empty bands, 150 eV screening cutoff): 8 s on 16 vCPUs (AMD EPYC).", "Our DFT code, DD-RSH-CAM single point (8 atoms, 48 k-points): 32 s on 16 vCPUs (Intel Xeon).", "Our DFT code, DD-RSH-CAM's screened stand-in single point with band energies (8 atoms, 48 k-points, bands at 2 k-points): 61 s on 16 vCPUs (Intel Xeon).", "Our DFT code, r²SCAN single point, 2 runs (8 atoms): 5 s (48 k-points) and 9 s (192 k-points) on 4 vCPUs (AMD EPYC).", "Our DFT code, r²SCAN single point with band energies, 5 runs (8 atoms, 48 k-points): from 5 s (bands at 7 k-points) to 16 s (bands at 76 k-points) on 4 vCPUs (AMD EPYC), summing to 38 s.", "Our DFT code, HSE06 single point with band energies (8 atoms, 48 k-points, bands at 2 k-points): 20 s on 16 vCPUs (AMD EPYC).", "Our DFT code, r²SCAN single point with band energies (8 atoms, 5×5×5 k-mesh, bands at 4 k-points): 9 s on 4 vCPUs (Intel Xeon).", "Our DFT code, r²SCAN DFPT Γ-point phonons, permittivity and Born charges with their ground state (8 atoms, 72 k-points, further k-points of its own for the field's response): 40 s on 16 vCPUs (Intel Xeon).", "pydefect, finite-size charge corrections, 21 runs: 2 to 4 s each on 4 vCPUs (Intel Xeon), summing to 62 s.", "Its runs, timed or not, include those on the perfect crystal, and the semilocal search for the defect's structures."]}}